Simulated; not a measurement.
{"series": "Ions by the loss of Me from SnMe₃₋ₙ(NMe2)ₙ, in the gas", "what_changes": "the number of Me ligands that NMe2 replaces, n", "about": "These values are gathered from the members' own records, and the series may have further members that aren't given here. A pair of members is compared in the methods that have both. The methods disagree on it if two put it in opposite orders, each by more than any stated margin, and it's otherwise too close to tell if one is within that margin. Signs are counted likewise. A percentage is null where the mean size is within the margin. Agreement between methods doesn't show that they're right.", "quantities": [{"quantity": "the threshold at 0 K of dissociative attachment, with the electron on what is lost, in eV", "methods_and_checks": ["A threshold is the least energy that an electron has to bring for the parts at rest, with no barrier or resonance calculated, and a negative one means that the step gives out energy. Single points in PySCF, in a triple-zeta basis with diffuse functions (quadruple zeta for CCSD(T)), on ωB97X-D3(BJ) structures, with a shared spin–orbit shift and, unless the value is vertical, zero-point energy. A member may never have been made. Each ion has the lowest form that any start reached. Other isomers weren't searched for, and may lie lower. Thresholds of attachment aren't checked against measurements."], "members": [{"member": "e⁻ + SnMe3 → SnMe2 + CH3⁻", "ωB97M-V": 1.61, "PBE0-D3(BJ)": 1.76, "r²SCAN-D4": 1.74, "B2GP-PLYP-D3(BJ)": 1.62, "CCSD(T)": 1.58}, {"member": "e⁻ + SnMe2(NMe2) → SnMe(NMe2) + CH3⁻", "ωB97M-V": 1.18, "PBE0-D3(BJ)": 1.33, "r²SCAN-D4": 1.3, "B2GP-PLYP-D3(BJ)": 1.16, "CCSD(T)": 1.11}, {"member": "e⁻ + SnMe(NMe2)2 → Sn(NMe2)2 + CH3⁻", "ωB97M-V": 0.9, "PBE0-D3(BJ)": 1.06, "r²SCAN-D4": 1.05, "B2GP-PLYP-D3(BJ)": 0.87}], "agreement": {"margin": 0.05, "all methods": {"on_each_member's_sign": {"agree": 3, "disagree": 0}, "on_each_pair's_order": {"agree": 3, "disagree": 0}}, "PBE0-D3(BJ) against ωB97M-V": {"on_each_member's_sign": {"agree": 3, "disagree": 0}, "on_each_pair's_order": {"agree": 3, "disagree": 0}, "mean_difference": 0.153, "mean_absolute_difference_as_percent_of_the_mean_size": 12.5, "mean_absolute_difference_in_changes_between_members_as_percent_of_their_mean_size": 1.4}, "r²SCAN-D4 against ωB97M-V": {"on_each_member's_sign": {"agree": 3, "disagree": 0}, "on_each_pair's_order": {"agree": 3, "disagree": 0}, "mean_difference": 0.133, "mean_absolute_difference_as_percent_of_the_mean_size": 10.8, "mean_absolute_difference_in_changes_between_members_as_percent_of_their_mean_size": 4.2}, "B2GP-PLYP-D3(BJ) against ωB97M-V": {"on_each_member's_sign": {"agree": 3, "disagree": 0}, "on_each_pair's_order": {"agree": 3, "disagree": 0}, "mean_difference": -0.0133, "mean_absolute_difference_as_percent_of_the_mean_size": 1.6, "mean_absolute_difference_in_changes_between_members_as_percent_of_their_mean_size": 5.6}, "CCSD(T) against ωB97M-V": {"on_each_member's_sign": {"agree": 2, "disagree": 0}, "on_each_pair's_order": {"agree": 1, "disagree": 0}, "mean_difference": -0.05, "mean_absolute_difference_as_percent_of_the_mean_size": 3.6, "mean_absolute_difference_in_changes_between_members_as_percent_of_their_mean_size": 9.3}}}, {"quantity": "the threshold at 0 K of dissociative ionisation, in eV", "methods_and_checks": ["A threshold is the least energy that an electron has to bring for the parts at rest, with no barrier or resonance calculated, and a negative one means that the step gives out energy. Single points in PySCF, in a triple-zeta basis with diffuse functions (quadruple zeta for CCSD(T)), on ωB97X-D3(BJ) structures, with a shared spin–orbit shift and, unless the value is vertical, zero-point energy. A member may never have been made. Each ion has the lowest form that any start reached. Other isomers weren't searched for, and may lie lower. The check that follows covers only the members that are marked as within it. On 16 measured thresholds of dissociative ionisation (of halomethanes, three hydrides and three carbonyls), ωB97M-V is off by a mean of 0.25 eV (2.1%), which passes the limit of 3% that was set beforehand, as do its trends."], "members": [{"member": "e⁻ + SnMe3 → SnMe2⁺ + CH3 + 2 e⁻", "ωB97M-V": 9.32, "PBE0-D3(BJ)": 9.26, "r²SCAN-D4": 9.16, "B2GP-PLYP-D3(BJ)": 9.24, "CCSD(T)": 9.4}, {"member": "e⁻ + SnMe2(NMe2) → SnMe(NMe2)⁺ + CH3 + 2 e⁻", "ωB97M-V": 8.73, "PBE0-D3(BJ)": 8.61, "r²SCAN-D4": 8.49, "B2GP-PLYP-D3(BJ)": 8.63, "CCSD(T)": 8.79}, {"member": "e⁻ + SnMe(NMe2)2 → Sn(NMe2)2⁺ + CH3 + 2 e⁻", "ωB97M-V": 8.07, "PBE0-D3(BJ)": 7.95, "r²SCAN-D4": 7.81, "B2GP-PLYP-D3(BJ)": 7.89}], "agreement": {"margin": 0.05, "all methods": {"on_each_member's_sign": {"agree": 3, "disagree": 0}, "on_each_pair's_order": {"agree": 3, "disagree": 0}}, "PBE0-D3(BJ) against ωB97M-V": {"on_each_member's_sign": {"agree": 3, "disagree": 0}, "on_each_pair's_order": {"agree": 3, "disagree": 0}, "mean_difference": -0.1, "mean_absolute_difference_as_percent_of_the_mean_size": 1.1, "mean_absolute_difference_in_changes_between_members_as_percent_of_their_mean_size": 4.8}, "r²SCAN-D4 against ωB97M-V": {"on_each_member's_sign": {"agree": 3, "disagree": 0}, "on_each_pair's_order": {"agree": 3, "disagree": 0}, "mean_difference": -0.22, "mean_absolute_difference_as_percent_of_the_mean_size": 2.5, "mean_absolute_difference_in_changes_between_members_as_percent_of_their_mean_size": 8.0}, "B2GP-PLYP-D3(BJ) against ωB97M-V": {"on_each_member's_sign": {"agree": 3, "disagree": 0}, "on_each_pair's_order": {"agree": 3, "disagree": 0}, "mean_difference": -0.12, "mean_absolute_difference_as_percent_of_the_mean_size": 1.4, "mean_absolute_difference_in_changes_between_members_as_percent_of_their_mean_size": 8.0}, "CCSD(T) against ωB97M-V": {"on_each_member's_sign": {"agree": 2, "disagree": 0}, "on_each_pair's_order": {"agree": 1, "disagree": 0}, "mean_difference": 0.07, "mean_absolute_difference_as_percent_of_the_mean_size": 0.8, "mean_absolute_difference_in_changes_between_members_as_percent_of_their_mean_size": 3.4}}}, {"quantity": "the threshold at 0 K of dissociative attachment, with the electron on what remains, in eV", "methods_and_checks": ["A threshold is the least energy that an electron has to bring for the parts at rest, with no barrier or resonance calculated, and a negative one means that the step gives out energy. Single points in PySCF, in a triple-zeta basis with diffuse functions (quadruple zeta for CCSD(T)), on ωB97X-D3(BJ) structures, with a shared spin–orbit shift and, unless the value is vertical, zero-point energy. A member may never have been made. Each ion has the lowest form that any start reached. Other isomers weren't searched for, and may lie lower. Thresholds of attachment aren't checked against measurements."], "members": [{"member": "e⁻ + SnMe3 → SnMe2⁻ + CH3", "ωB97M-V": 0.95, "PBE0-D3(BJ)": 0.91, "r²SCAN-D4": 0.72, "B2GP-PLYP-D3(BJ)": 0.87, "CCSD(T)": 0.87}, {"member": "e⁻ + SnMe2(NMe2) → SnMe(NMe2)⁻ + CH3", "ωB97M-V": 0.8, "PBE0-D3(BJ)": 0.77, "r²SCAN-D4": 0.62, "B2GP-PLYP-D3(BJ)": 0.73, "CCSD(T)": 0.72}, {"member": "e⁻ + SnMe(NMe2)2 → Sn(NMe2)2⁻ + CH3", "ωB97M-V": 0.5, "PBE0-D3(BJ)": 0.49, "r²SCAN-D4": 0.37, "B2GP-PLYP-D3(BJ)": 0.44}], "agreement": {"margin": 0.05, "all methods": {"on_each_member's_sign": {"agree": 3, "disagree": 0}, "on_each_pair's_order": {"agree": 3, "disagree": 0}}, "PBE0-D3(BJ) against ωB97M-V": {"on_each_member's_sign": {"agree": 3, "disagree": 0}, "on_each_pair's_order": {"agree": 3, "disagree": 0}, "mean_difference": -0.0267, "mean_absolute_difference_as_percent_of_the_mean_size": 3.6, "mean_absolute_difference_in_changes_between_members_as_percent_of_their_mean_size": 6.7}, "r²SCAN-D4 against ωB97M-V": {"on_each_member's_sign": {"agree": 3, "disagree": 0}, "on_each_pair's_order": {"agree": 3, "disagree": 0}, "mean_difference": -0.18, "mean_absolute_difference_as_percent_of_the_mean_size": 24.0, "mean_absolute_difference_in_changes_between_members_as_percent_of_their_mean_size": 22.2}, "B2GP-PLYP-D3(BJ) against ωB97M-V": {"on_each_member's_sign": {"agree": 3, "disagree": 0}, "on_each_pair's_order": {"agree": 3, "disagree": 0}, "mean_difference": -0.07, "mean_absolute_difference_as_percent_of_the_mean_size": 9.3, "mean_absolute_difference_in_changes_between_members_as_percent_of_their_mean_size": 4.4}, "CCSD(T) against ωB97M-V": {"on_each_member's_sign": {"agree": 2, "disagree": 0}, "on_each_pair's_order": {"agree": 1, "disagree": 0}, "mean_difference": -0.08, "mean_absolute_difference_as_percent_of_the_mean_size": 9.1, "mean_absolute_difference_in_changes_between_members_as_percent_of_their_mean_size": 0.0}}}]}